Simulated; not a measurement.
{"title": "On fluorinated monoclinic ZrO₂(-111), with 18.0 F per nm², one Zr atom takes 2 NH₃", "sort": "ligand addition", "process": "A model of a step in thermal atomic layer etching. Materials and reagents are varied systematically, so this pair needn't be a known or workable etch.", "surface": "fluorinated monoclinic ZrO₂(-111), with 18.0 F per nm². The reacting atom is one of the top Zr atoms, chosen for its bonds to F. As prepared it has 5 F and 3 O as neighbours, of which 1 F is terminal. But the starting surface here is a rebuilt form that a search found, 0.85 eV below the prepared one in r²SCAN+rVV10, in which the Zr atom has already come out onto the surface, 6.4 Å from its site, and has 6 F as neighbours. An O and an F have also traded sites 8 Å from that atom, which gives 0.2 eV of that gain.", "notation": "Each energy is that of its equation's right side less the left, so it's negative where energy is released. What isn't in square brackets is a gas.", "series": [{"series": "On fluorides and fluorinated surfaces, a metal atom takes 2 NH₃", "what_changes": "the surface", "here": "fluorinated monoclinic ZrO₂(-111), with 18.0 F per nm²"}, {"series": "On fluorinated monoclinic ZrO₂(-111), with 18.0 F per nm², one Zr atom takes 2 of a neutral base", "what_changes": "the ligand", "here": "NH₃"}, {"series": "On fluorinated monoclinic ZrO₂(-111), with 18.0 F per nm², one Zr atom takes one NH₃ after another", "what_changes": "their number", "here": 2}], "method": {"slab": "The slab was cut from the bulk crystal, with 3 trilayers, of which the lowest is held. Some of the top layer's O were each exchanged for two F, at places that were sought with the learned potential PET-MAD and ranked in r²SCAN+rVV10. That layer is an oxyfluoride, with about a quarter of the F below the surface. Its back has the same ending, which is held too. For this record DFT relaxed all but the 48 held atoms of the slab's 132 (Zr₃₆O₄₈F₄₈), in a periodic cell of 11.97 by 12.18 Å at 114° (1.33 nm²) that is 30 Å high.", "dft": "Plane-wave PAW DFT in our DFT code, with a cutoff of 570 eV (around which the plane waves fade out), the Γ point alone, Gaussian smearing of 0.02 eV and a dipole correction. Each gas is one molecule in a box, at the same cutoff. Structures were converged on r²SCAN+rVV10's own forces, to 0.03 eV/Å unless a doubt says otherwise, by our optimiser, in which a learned potential only chooses the next point. Each energy is then a single point with a search for lower electronic states, magnetic ones included. The values in HSE06-D3(BJ), rev-vdW-DF2, RPBE and ωB97M-V are such single points on r²SCAN+rVV10's structures, and not those methods' own minima or saddles. RPBE has no dispersion term, so can put a state that dispersion binds, as it does a large adsorbed molecule, far too high.", "search": "Each changed surface was searched with the potential PET-MAD-S 1.6, learned from r²SCAN without spin, with D3(BJ) added, in 480 to 768 relaxations from random starts, short hot dynamics, ligands placed anew and hops of anions. Only forms in which every ligand is whole and bonded to the reacting atom, and no other metal atom has moved by over 1.6 Å, were counted. Those counts include a deeper search, from new starts and with more moves of anions, for the starting surface, the surface with 1 NH₃ on its Zr atom, the surface with 2 NH₃ on its Zr atom and the surface without its Zr atom and 4 F. The prepared surface stays the start unless DFT puts another form over 0.1 eV lower. For the surface with 2 NH₃ on its Zr atom, DFT also relaxed a form that was found from another start, or on the matching slab of Hf. A further search began from a form of the state before that DFT had relaxed. The vacancy was also searched without the limit on moves, which found nothing over 0.1 eV below the given form. More starts were then made from these states' forms and their relatives' (with other ligands, or more or fewer, on this slab or a like one), and most were first relaxed and ranked with a second learned potential. Such a start led DFT to the given form of [the starting surface], [the surface with 1 NH₃ on its Zr atom] and [the surface without its Zr atom and 4 F]. This record's counts and times leave out that ranking, and the starts that weren't kept. Molecules' shapes and spins were searched with the learned potential OrbMol-v2. DFT relaxed the lowest one or few of each, and its own lowest is given. A lower form may exist."}, "known_errors": ["This sort of step hasn't been checked against measurements on surfaces.", "A search with twice the effort and another seed led DFT to a form of one of the changed surfaces over 0.1 eV lower in 11 of 46 repeated cases (by up to 1.33 eV). Those repeats were made without any deeper search. On halides, slabs with 1.5 to 2.1 times the atoms changed 12 cases' energies by 0.076 eV on average (2.1% of their mean size), and by at most 0.22. VASP, on the same structures and where it found the same total moments, changed 26 cases' energies by 0.035 eV on average (1.3% of their mean size), and by at most 0.18. A finer k-mesh changed 24 cases' energies by 0.007 eV on average (0.2% of their mean size), and by at most 0.08.", "With two or more ligands on the atom, one search alone can miss a far lower form. ", "Molecules and crystals passed our check of the changes between like cases, against measured or tabulated enthalpies, which include the vibrations that these energies lack. r²SCAN+rVV10's mean errors, with their shares of the enthalpies' mean size, were 0.17 eV (5%) for 19 sublimations of halides, 0.10 eV (9%) for 13 gaseous dimers and adducts, 0.31 eV (33%) for 9 gas reactions that each exchange two to four F for Cl (half of it from InF₃ alone) and 0.33 eV (35%) for 4 reactions that form gaseous acetylacetonates. In the first two groups its values mostly lie above the enthalpies. On r²SCAN+rVV10's structures the four shares were 4, 8, 50 and 52% in HSE06-D3(BJ); 11, 10, 39 and 46% in rev-vdW-DF2; 43, 42, 41 and 53% in RPBE; 4, 5, 35 and 24% in ωB97M-V.", "Energies are electronic ones, extrapolated to no smearing, with no zero-point, thermal or entropy terms and no spin–orbit coupling. They hold for this slab and coverage, and the slab's size wasn't varied for this case.", "These are differences between minima. No barrier was calculated, nor any decomposition of the ligands, and each gas is the one written molecule, though some would condense or form larger ones."], "values": [{"quantity": "energy to take up the last ligand", "definition": "[the surface with 1 NH₃ on its Zr atom] + NH₃ → [the surface with 2 NH₃ on its Zr atom]", "eV": {"r²SCAN+rVV10": -1.24, "HSE06-D3(BJ)": -1.18, "rev-vdW-DF2": -1.08, "RPBE": -0.51, "ωB97M-V": -1.18}, "agreement": "The 4 methods with dispersion agree on the sign, and span 0.16 eV, or 13% of r²SCAN+rVV10's value. RPBE, without dispersion, has the same sign as r²SCAN+rVV10."}, {"quantity": "energy for the atom to leave with its ligands", "definition": "[the surface with 2 NH₃ on its Zr atom] → [the surface without its Zr atom and 4 F] + ZrF₄(NH₃)₂", "eV": {"r²SCAN+rVV10": 3.58, "HSE06-D3(BJ)": 3.44, "rev-vdW-DF2": 2.84, "RPBE": 0.57, "ωB97M-V": 3.64}, "agreement": "The 4 methods with dispersion agree on the sign, and span 0.80 eV, or 22% of r²SCAN+rVV10's value. RPBE, without dispersion, has the same sign as r²SCAN+rVV10."}, {"quantity": "energy for the atom to leave as its plain halide", "definition": "[the starting surface] → [the surface without its Zr atom and 4 F] + ZrF₄", "eV": {"r²SCAN+rVV10": 2.66, "HSE06-D3(BJ)": 2.46, "rev-vdW-DF2": 2.09, "RPBE": 0.89, "ωB97M-V": 2.71}, "agreement": "The 4 methods with dispersion agree on the sign, and span 0.62 eV, or 23% of r²SCAN+rVV10's value. RPBE, without dispersion, has the same sign as r²SCAN+rVV10."}, {"quantity": "energy of the whole removal from this site", "definition": "[the starting surface] + 2 NH₃ → [the surface without its Zr atom and 4 F] + ZrF₄(NH₃)₂", "eV": {"r²SCAN+rVV10": 0.74, "HSE06-D3(BJ)": 0.68, "rev-vdW-DF2": 0.42, "RPBE": -0.25, "ωB97M-V": 0.8}, "agreement": "The 4 methods with dispersion agree on the sign, and span 0.38 eV, or 51% of r²SCAN+rVV10's value. RPBE, without dispersion, has the opposite sign to r²SCAN+rVV10."}], "notes": ["With 1 NH₃, 1 of the surface's own O has changed site. That state's energy includes this, on which the methods can differ much.", "With 2 NH₃, 1 of the surface's own O has changed site. That state's energy includes this, on which the methods can differ much.", "With 2 NH₃, the Zr atom has moved 2.1 Å from its place in the rebuilt surface."], "states": {"about": "All of these are r²SCAN+rVV10's, unless a key names another method. An atom's number is its place in the cell, and a bonded neighbour is any atom within about 1.3 times the sum of the covalent radii. A slab's gap and edges are those of the whole thin slab at its k-points, surface states and underside included, so they aren't the material's own. Where a molecule has no bound empty level, its LUMO is a state of its box. The dipole is the whole cell's, and is positive where its positive end is on top. Numbers differ from state to state. Positions are those of the reacting atom, its ligands and their bonded neighbours, or of the atoms around a vacancy, with the vacuum along +z.", "each": [{"state": "the starting surface", "formula": "Zr₃₆O₄₈F₄₈", "other_starts_relaxed_by_dft_lie_higher_by_eV": [0.19, 0.33, 0.33, 0.37, 0.37, 0.43, 0.43, 0.85], "bonded_neighbours_Å": {"Zr112": "F128 1.89, F131 1.89, F95 1.90, F124 2.22, F130 2.22, F127 2.24"}, "bonds_that_tie_it_to_the_surface_Å": {"Zr112": [2.22, 2.22, 2.24]}, "bader_charges_e": {"Zr112": 2.82}, "gap_eV": {"r²SCAN+rVV10": 4.6, "HSE06-D3(BJ)": 5.74}, "band_edges_from_the_vacuum_eV": {"r²SCAN+rVV10": {"highest_filled": -9.79, "lowest_empty": -5.18}, "HSE06-D3(BJ)": {"highest_filled": -10.65, "lowest_empty": -4.91}}, "dipole_e_Å": -0.2, "positions_Å": "F95 0.27 -3.77 18.82; Zr112 -0.48 -2.16 18.16; F124 -1.20 -0.70 16.65; F127 0.88 -2.41 16.40; F128 -1.99 -1.82 19.26; F130 -1.85 -3.40 16.92; F131 0.73 -0.84 18.77"}, {"state": "the surface with 1 NH₃ on its Zr atom", "formula": "Zr₃₆NH₃O₄₈F₄₈", "other_starts_relaxed_by_dft_lie_higher_by_eV": [0.32, 0.34, 0.44, 0.81, 0.88, 1.06, 1.11, 1.34, 1.35], "bonded_neighbours_Å": {"Zr112": "F95 1.89, F131 1.89, F130 2.06, F127 2.13, F124 2.15, N133 2.33"}, "bonds_that_tie_it_to_the_surface_Å": {"Zr112": [2.06, 2.13, 2.15]}, "ligands'_bonds_to_metal_atoms_Å": ["NH₃: N133–Zr112 2.33"], "rise_from_its_starting_place_Å": -0.15, "bader_charges_e": {"Zr112": 2.82, "N133": -1.17, "sum over the ligands": 0.14}, "gap_eV": {"r²SCAN+rVV10": 4.57, "HSE06-D3(BJ)": 5.71}, "dipole_e_Å": 0.77}, {"state": "the surface with 2 NH₃ on its Zr atom", "formula": "Zr₃₆N₂H₆O₄₈F₄₈", "other_starts_relaxed_by_dft_lie_higher_by_eV": [0.13, 0.18, 0.18, 0.18, 0.18, 1.68, 1.68, 1.68, 1.73], "bonded_neighbours_Å": {"Zr112": "F100 1.91, F115 1.92, F121 2.17, F117 2.17, F122 2.23, N133 2.33, N137 2.34"}, "bonds_that_tie_it_to_the_surface_Å": {"Zr112": [2.17, 2.17, 2.23]}, "ligands'_bonds_to_metal_atoms_Å": ["NH₃: N133–Zr112 2.33", "NH₃: N137–Zr112 2.34"], "rise_from_its_starting_place_Å": -0.29, "bader_charges_e": {"Zr112": 2.79, "N133": -1.17, "N137": -1.16, "sum over the ligands": 0.27}, "gap_eV": {"r²SCAN+rVV10": 4.56, "HSE06-D3(BJ)": 5.7}, "band_edges_from_the_vacuum_eV": {"r²SCAN+rVV10": {"highest_filled": -8.09, "lowest_empty": -3.53}, "HSE06-D3(BJ)": {"highest_filled": -8.95, "lowest_empty": -3.25}}, "dipole_e_Å": 1.04, "positions_Å": "F100 2.17 -1.42 18.87; Zr112 0.80 -0.56 17.87; F115 -0.28 0.44 19.09; F117 -0.92 -0.40 16.54; F121 1.87 -0.09 16.04; F122 0.97 -2.26 16.43; N133 -0.44 -2.28 18.82; H134 -1.01 -1.92 19.58; H135 0.19 -2.98 19.21; H136 -1.06 -2.76 18.16; N137 2.14 1.31 18.29; H138 3.10 1.15 17.98; H139 2.16 1.53 19.28; H140 1.80 2.14 17.81"}, {"state": "NH₃", "formula": "NH₃", "bader_charges_e": {"N1": -1.05}}, {"state": "the surface without its Zr atom and 4 F", "formula": "Zr₃₅O₄₈F₄₄", "other_starts_relaxed_by_dft_lie_higher_by_eV": [0.06, 0.09, 0.1, 0.12, 0.15, 1.17, 1.21, 1.3, 1.33, 1.37], "bonded_neighbours_Å": {"F123": "Zr105 1.89", "F126": "Zr111 1.89", "F121": "Zr102 1.89", "Zr105": "F123 1.89, F99 2.23, O92 2.12, O109 2.15, O89 2.19, O86 2.23, O79 2.25", "F124": "Zr106 1.90", "Zr112": "F127 1.88, F117 2.12, F100 2.24, F114 2.41, O85 2.06, O109 2.15, O89 2.16", "Zr106": "F124 1.90, F119 2.19, O88 2.11, O108 2.13, O85 2.16, O91 2.25, O80 2.30"}, "gap_eV": {"r²SCAN+rVV10": 4.55, "HSE06-D3(BJ)": 5.69}, "dipole_e_Å": 0.01, "positions_Å": "Zr105 8.45 9.46 14.56; Zr106 14.61 13.20 14.60; Zr112 11.37 10.92 15.24; F121 5.50 10.90 16.69; F123 8.24 9.57 16.44; F124 14.81 12.93 16.47; F126 4.81 7.33 17.01"}, {"state": "ZrF₄(NH₃)₂", "formula": "ZrN₂H₆F₄", "bonded_neighbours_Å": {"Zr1": "F5 1.93, F4 1.93, F3 1.96, F2 1.96, N10 2.45, N6 2.46"}, "bader_charges_e": {"Zr1": 2.77, "F2": -0.74, "F3": -0.74, "F4": -0.72, "F5": -0.72, "N6": -1.12, "N10": -1.12}, "homo_lumo_gap_eV": {"r²SCAN+rVV10": 7.19, "HSE06-D3(BJ)": 8.13}, "positions_Å": "Zr1 9.13 7.87 9.25; F2 8.07 6.24 9.44; F3 8.98 9.76 8.77; F4 10.01 7.97 10.97; F5 10.56 7.28 8.09; N6 7.22 8.62 10.59; H7 7.58 8.69 11.54; H8 6.44 7.97 10.61; H9 6.87 9.54 10.33; N10 7.86 7.80 7.15; H11 7.10 7.13 7.15; H12 8.54 7.49 6.46; H13 7.52 8.70 6.85"}, {"state": "ZrF₄", "formula": "ZrF₄", "bonded_neighbours_Å": {"Zr1": "F5 1.90, F3 1.90, F2 1.90, F4 1.90"}, "bader_charges_e": {"Zr1": 2.75, "F5": -0.69}}]}, "run_times": ["r²SCAN+rVV10 relaxation in our DFT code, with the learned potential PET-MAD choosing the steps, 50 runs (127 to 140 atoms): 41 to 286 s each on 16 vCPUs (AMD EPYC, AMD EPYC 9755, Intel Xeon).", "r²SCAN+rVV10 single point in our DFT code, with a search for lower electronic states, 50 runs (127 to 140 atoms): 79 to 379 s each on 16 vCPUs (AMD EPYC, AMD EPYC 9755, Intel Xeon).", "search for low forms with the learned potential PET-MAD and D3(BJ), 12 runs (127 to 140 atoms): 965 to 5,855 s each on 16 vCPUs (AMD EPYC, Intel Xeon).", "search for low forms with the learned potential PET-MAD and D3(BJ), 2 runs (132 atoms): 2,909 to 4,368 s each on 32 vCPUs (AMD EPYC, Intel Xeon).", "rev-vdW-DF2 single point in our DFT code, with a search for lower electronic states, 5 runs (127 to 140 atoms): 77 to 159 s each on 16 vCPUs (AMD EPYC, AMD EPYC 9755).", "RPBE single point in our DFT code, with a search for lower electronic states, 5 runs (127 to 140 atoms): 73 to 93 s each on 16 vCPUs (AMD EPYC 9755, Intel Xeon).", "HSE06-D3(BJ) single point in our DFT code, with a search for lower electronic states, 5 runs (127 to 140 atoms): 18 to 22 s each on one H100.", "ωB97M-V single point in our DFT code, with a search for lower electronic states, 5 runs (127 to 140 atoms): 46 to 69 s each on one H100.", "search for a molecule's low forms with the learned potential OrbMol-v2, 3 runs (5 to 13 atoms): 13 to 29 s each on 8 vCPUs (AMD EPYC, Intel Xeon).", "r²SCAN+rVV10 relaxation of a molecule in our DFT code, with the learned potential OrbMol-v2 choosing the steps, 3 runs (4 to 13 atoms): 15 to 52 s each on 16 vCPUs (AMD EPYC, Intel Xeon).", "r²SCAN+rVV10 single point of a molecule in our DFT code, with a search for lower electronic states, 3 runs (4 to 13 atoms): 36 to 154 s each on 8 vCPUs (AMD EPYC, Intel Xeon).", "rev-vdW-DF2 single point of a molecule in our DFT code, with a search for lower electronic states, 3 runs (4 to 13 atoms): 20 to 64 s each on 8 vCPUs (AMD EPYC, Intel Xeon).", "RPBE single point of a molecule in our DFT code, with a search for lower electronic states, 3 runs (4 to 13 atoms): 12 to 29 s each on 8 vCPUs (AMD EPYC, Intel Xeon).", "HSE06-D3(BJ) single point of a molecule in our DFT code, with a search for lower electronic states (4 atoms): 23 s on 8 vCPUs (AMD EPYC).", "ωB97M-V single point of a molecule in our DFT code, with a search for lower electronic states (4 atoms): 68 s on 8 vCPUs (AMD EPYC).", "HSE06-D3(BJ) single point of a molecule in our DFT code, with a search for lower electronic states (13 atoms): 34 s on 16 vCPUs (AMD EPYC).", "ωB97M-V single point of a molecule in our DFT code, with a search for lower electronic states (13 atoms): 118 s on 16 vCPUs (AMD EPYC).", "HSE06-D3(BJ) single point of a molecule in our DFT code, with a search for lower electronic states (5 atoms): 12 s on one H200.", "ωB97M-V single point of a molecule in our DFT code, with a search for lower electronic states (5 atoms): 14 s on one H200."]}